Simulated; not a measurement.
{"material": "amorphous Ge₄₄Sb₂₄Se₃₂", "nominal_atomic_percent": {"Ge": 44.0, "Sb": 24.0, "Se": 32.0}, "how_its_cells_were_made": "A learned potential (a NEP) cooled 6 melts of about 100 atoms (starting temperature 1200 K) at 0.7 K/ps, under 0.3 GPa, and another, PET-MAD, annealed them. VASP, in r²SCAN+rVV10 without spin, then relaxed each glass's atoms and volume at 0 K. The melts were cooled under a load, which was chosen to bring six trial glasses near their measured densities. So fast a quench leaves more disorder than a real glass has, and the composition may really crystallise or unmix.", "cell": "Number 1 of 6. One cell's values scatter about the glass's.", "atoms_in_the_cell": {"Ge": 44, "Sb": 24, "Se": 32}, "structure": {"method": "A learned potential's quench, last relaxed in r²SCAN+rVV10 by our DFT code.", "cubic_cell_side_angstrom": 13.99, "positions_angstrom": {"Ge": [[11.3, 1.76, 10.04], [5.34, 6.15, 12.32], [10.52, 7.83, 1.42], [8.51, 12.58, 4.89], [0.97, 0.63, 11.31], [8.57, 2.53, 12.36], [3.81, 12.19, 12.91], [0.88, 9.49, 13.38], [11.63, 13.44, 2.24], [12.2, 8.53, 6.14], [2.41, 11.06, 0.61], [4.51, 2.42, 3.95], [8.33, 9.66, 12.37], [9.66, 6.36, 3.32], [2.19, 0.93, 0.87], [0.68, 2.74, 8.63], [12.15, 7.75, 9.96], [2.23, 12.51, 11.04], [9.92, 10.11, 2.56], [10.96, 5.72, 13.96], [0.35, 9.84, 3.14], [8.32, 2.79, 9.83], [12.5, 10.25, 10.12], [7.39, 5.88, 13.78], [6.11, 11.24, 12.24], [9.4, 0.17, 3.17], [1.11, 12.86, 1.62], [5.43, 6.15, 4.0], [9.72, 7.26, 9.67], [4.72, 7.21, 10.13], [5.42, 0.16, 3.63], [4.24, 6.13, 1.75], [1.25, 12.11, 3.98], [4.58, 3.86, 0.67], [0.81, 10.52, 11.09], [8.85, 11.02, 8.51], [9.73, 3.94, 2.69], [2.85, 2.88, 2.18], [3.53, 13.75, 9.33], [11.72, 6.61, 4.57], [6.44, 3.92, 3.83], [9.49, 4.85, 8.98], [7.24, 7.91, 7.13], [2.11, 9.27, 9.42]], "Sb": [[7.37, 10.46, 3.65], [12.4, 4.46, 6.03], [7.4, 3.52, 1.36], [5.87, 10.21, 7.23], [1.66, 1.65, 6.26], [1.43, 10.27, 6.93], [5.87, 5.82, 8.15], [12.04, 11.3, 3.86], [10.29, 2.22, 4.66], [3.95, 11.93, 4.24], [7.19, 0.43, 1.6], [13.47, 13.67, 5.31], [12.13, 9.21, 13.19], [7.59, 7.58, 4.51], [7.02, 11.59, 0.9], [0.68, 4.42, 2.52], [12.98, 13.11, 13.95], [7.83, 2.98, 5.97], [6.25, 13.77, 9.17], [0.01, 1.81, 13.47], [12.88, 6.58, 12.27], [3.82, 6.35, 6.2], [4.72, 9.9, 9.83], [1.8, 6.96, 13.18]], "Se": [[4.04, 2.82, 6.27], [10.02, 12.21, 6.68], [13.08, 1.21, 3.23], [9.64, 11.55, 0.61], [0.58, 8.42, 5.24], [1.96, 6.74, 2.21], [7.13, 13.35, 11.59], [10.47, 11.56, 10.3], [13.08, 11.02, 7.81], [9.53, 8.61, 7.61], [6.05, 2.39, 9.25], [13.36, 0.59, 9.35], [10.68, 1.28, 12.25], [11.71, 4.07, 9.71], [4.4, 7.84, 13.89], [2.21, 6.96, 10.28], [0.91, 4.34, 5.09], [11.52, 3.64, 1.1], [4.05, 10.27, 2.21], [12.88, 6.69, 7.8], [12.75, 7.23, 2.46], [9.39, 5.15, 6.61], [9.18, 5.1, 12.28], [4.22, 0.48, 13.63], [4.04, 8.96, 5.85], [6.71, 0.03, 5.69], [3.81, 4.32, 12.41], [2.65, 1.98, 10.08], [7.7, 8.21, 0.43], [2.75, 13.37, 7.15], [9.57, 1.16, 8.54], [7.67, 8.0, 10.63]]}}, "density": {"method": "The volume that VASP's r²SCAN+rVV10 gave after the learned potential's quench.", "known_error": "It was about 4% under the measured density in 32 chalcogenide glasses and films.", "g_per_cm3": 5.24}, "thermal_conductivity": {"method": "Calculated by the harmonic theory of Allen and Feldman, in r²SCAN+rVV10 without spin, by our plane-wave PAW DFT code. That relaxed the cell's atoms again at its volume, to 0.003 eV/Å, and found its force constants by perturbation theory, at 300 eV and Γ. They were interpolated to 4×4×4 wavevectors. The long-ranged forces of the Born charges are left out in this cell, where the filled and empty levels at that k-point, which may be a defect's, lie within 0.5 eV, and the levels there are smeared by 0.05 eV. A mode's diffusivity sums its couplings to the others by the heat flux, and we gave that sum's delta function a Gaussian's standard deviation of 0.4 meV, which is four spacings of the lower half of the modes. The modes have Bose–Einstein statistics, and the structure is frozen at every temperature. Anharmonicity, the long free paths of sound waves, any electrons' heat and a film's interfaces are left out.", "known_error": "It usually reads low, and it failed its check on changes. For about 35 chalcogenide glasses and films at room temperature, it gave a median of about 0.75 of the measured value, and 0.6 to 1.15 for eight in ten. Most bulk selenides read about 0.7, as did Ge₂Sb₂Te₅, the best-measured film, while one laboratory's films and two Te-rich glasses mostly read high. It followed the changes among bulk Ge–Ga–Se glasses, but among like tellurides it did worse than assuming none. Other temperatures are unchecked, and many such glasses soften or crystallise below 600 K.", "at_300_k_w_per_m_k": 0.194, "along_x_y_and_z_at_300_k_w_per_m_k": [0.214, 0.179, 0.189], "by_temperature_w_per_m_k": {"100 K": 0.175, "150 K": 0.186, "200 K": 0.191, "250 K": 0.193, "300 K": 0.194, "400 K": 0.195, "500 K": 0.196, "600 K": 0.196}}, "run_times": ["r²SCAN+rVV10 relaxation, perturbation theory and Allen–Feldman sums in our DFT code (100 atoms): 1,008 s on 16 vCPUs (AMD EPYC)."]}